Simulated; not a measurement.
{"formula": "Fe4O5", "space_group": "Cmc2_1", "property": "relaxed structure and ground state", "method": {"name": "r²SCAN+D4", "program": "dft", "in_general": "The crystal is relaxed with density functional theory in a plane-wave PAW code, using r²SCAN+D4, with spin. That is r²SCAN, a meta-GGA functional, with the D4 correction for dispersion forces. DFT starts from a learned potential's guess (PET-MAD or PET-OMat) where that lies near the starting structure, and from the starting structure too where the guess goes far. A few collinear magnetic orders are tried wherever a moment survives, and the relaxation keeps the starting symmetry unless such an order lowers it. All this is at 0 K, for perfectly ordered crystals, without zero-point energy, spin–orbit coupling or a Hubbard U. D4 adds an attraction between pairs of atoms, whose strength goes by their elements, their numbers of neighbours and their estimated charges, and a term for triples. For many elements the pairs' strength can change abruptly with the number of neighbours, which put steps of up to 40 meV per atom in the energies of their measured crystals as we scaled the cells. Such steps turned up with Be, Na, Mg, K, Ca, Cr, Mn, Fe, Co, Ni, Rb, Sr, Tc, Ru, Pd, In, Sn, Cs, Ba, Eu, Re, Os, Tl and Pb, though seldom with some of them. Smaller ones, of up to about 7 meV per atom, also turned up with some of the other elements, most often Mo and W.", "caveats": ["In our tests, without D4, r²SCAN made most magnetic metals' net moments too large, a few by over half. A weak moment can be several times too large, and even a large one may not be real.", "The ground state's runs didn't search the filling of the open d or f shell, so a state of lower energy, perhaps with a gap, may have been missed."]}, "notes": ["In our tests, without D4, r²SCAN made most magnetic metals' net moments too large, a few by over half. A weak moment can be several times too large, and even a large one may not be real.", "The dispersion term of r²SCAN+D4 can change abruptly with an atom's number of neighbours. As we scaled measured crystals' cells, this put steps of up to 39 meV per atom in the energies of some with Fe. We didn't check this crystal or its elements' references for such a step. One could make its cell and energy wrong."], "structure": {"cell": {"a": 2.859, "b": 9.906, "c": 12.506}, "sites": [["Fe", "4a", 0, 0, 0], ["Fe", "4a", 0, 0.2289, 0.1285], ["Fe", "4a", 0, 0.2502, 0.8683], ["Fe", "4a", 0, 0.4871, 0.2531], ["O", "4a", 0, 0.1258, 0.3033], ["O", "4a", 0, 0.162, 0.712], ["O", "4a", 0, 0.3442, 0.006], ["O", "4a", 0, 0.4019, 0.4014], ["O", "4a", 0, 0.4195, 0.6106]], "relaxed_in": "r²SCAN+D4", "starting_structure": "a measured one from the Crystallography Open Database", "before_relaxation": {"space_group": "Cmcm", "cell": {"a": 2.896, "b": 9.822, "c": 12.581}, "sites": [["Fe", "4a", 0, 0, 0], ["Fe", "4c", 0, 0.4925, 0.25], ["Fe", "8f", 0, 0.2657, 0.616], ["O", "4c", 0, 0.8236, 0.25], ["O", "8f", 0, 0.0894, 0.1423], ["O", "8f", 0, 0.354, 0.0374]]}}, "values": {"volume_Å3_per_atom": 9.84, "density_g_per_cm3": 5.69, "formation_energy_eV_per_atom": -1.566, "band_gap_eV": 0.0, "magnetic_order": "antiferromagnetic", "net_spin_moment_μB_per_formula_unit": 0.0, "largest_atomic_spin_moment_μB": 3.65}, "measured": ["The calculation began from the structure of COD 9017651 (Guignard and Crichton, Mineralogical Magazine 78, 361, 2014)."], "notes_on_the_results": {"notes": ["Relaxed Fe₄O₅: space group Cmc2_1, 18 atoms in the primitive cell, 9.84 Å³ per atom, 5.69 g/cm³", "The crystal began in space group Cmcm with 18 atoms in the primitive cell, and lost some of that symmetry.", "Neighbours: Fe1 has 7 O (6 at 2.11 to 2.14 and 1 at 2.76 Å) and 3 Fe (1 at 2.78 and 2 at 2.86 Å) [1 more O at 3.10 Å]. Fe2 has 6 O (5 at 1.91 to 2.07 and 1 at 2.41 Å) and 3 Fe (1 at 2.78 and 2 at 2.86 Å) [FeO₆ octahedron, uneven bonds, angles 76 to 110°]. Fe3 and Fe4 have 6 O at 1.96 to 2.14 Å [FeO₆ octahedron, angles 83 to 100°]. O1 has 6 Fe (4 at 2.05 to 2.08, 1 at 2.41 and 1 at 2.76 Å). O2, O4 and O5 have 5 Fe at 2.01 to 2.14 Å. O3 has 4 Fe (1 at 1.91, 1 at 1.96 and 2 at 2.11 Å).", "Formation energy: −1.566 eV per atom, from ferromagnetic bcc Fe (space group Im-3m) and O₂ molecules.", "Magnetism: undecided, since the lowest states are too close to rank with confidence. One has a net moment of 4.4 μB per formula unit, and the results here are for another, which is antiferromagnetic, with no net moment. Spins are parallel out to 2.86 Å, and opposed in all of the Fe1–Fe3 pairs at 2.98 Å and in all of the Fe3–Fe4 pairs at 2.98 Å. The pairs that O bridges at over 140° are Fe–O–Fe at 3.99 Å (143°), all parallel; and Fe–O–Fe at 4.13 Å (153 to 174°), all opposed. The moments within atomic spheres, whose radii are about 0.4 of each atom's shortest bond and so grow with it, are Fe4 ±3.63, Fe1 ±3.65, Fe2 ±3.55, Fe3 ±3.59, O3 ±0.09, O5 ±0.34, O4 ±0.07, O2 ±0.04 μB.", "This is the lowest state found from 55 collinear starts. On the structure relaxed from parallel spins, rougher runs with fewer k-points give the states these energies in meV per Fe, by the share of Fe–Fe pairs that are opposed: none at 2.85 Å, all at 2.90 Å, none at 2.94 Å, half at 3.16 Å, all at 4.06 Å, all at 4.13 Å, half at 6.27 Å and none at 6.32 Å, −78; none at 2.85 Å, none at 2.90 Å, all at 2.94 Å, none at 3.16 Å, none at 4.06 Å, all at 4.13 Å, none at 6.27 Å and none at 6.32 Å, −78; half at 2.85 Å, none at 2.90 Å, all at 2.94 Å, all at 3.16 Å, half at 4.06 Å, all at 4.13 Å, all at 6.27 Å and none at 6.32 Å, −70; half at 2.85 Å, none at 2.90 Å, all at 2.94 Å, all at 3.16 Å, half at 4.06 Å, all at 4.13 Å, half at 6.27 Å and none at 6.32 Å, −70; this order (half at 2.85 Å, none at 2.90 Å, all at 2.94 Å, none at 3.16 Å, half at 4.06 Å, all at 4.13 Å, all at 6.27 Å and none at 6.32 Å), −69; parallel, 0. With each relaxed and with the full k-points, this state lies 95 meV per Fe below parallel spins. The order that is lowest in the list ends 0.7 meV per Fe above this one. The list leaves out further states, from −63 up.", "Band gap (r²SCAN+D4): none, so it is a metal. The density of states at the Fermi level, averaged over about 0.1 eV, is 0.27 per eV per atom."]}, "run_times": {"this_calculation": ["r²SCAN+D4 single point, 14 runs (18 atoms): from 22 s (120 k-points, light settings) to 65 s (120 k-points, spin-polarised, light settings) on 4 vCPUs, summing to 10 min.", "r²SCAN+D4 single point, 52 runs (spin-polarised): from 7 s (36 atoms, 60 k-points, light settings) to 2.2 min (36 atoms, 288 k-points) on 16 vCPUs, summing to 17 min.", "r²SCAN+D4 relaxation, 6 runs (spin-polarised): from 26 s (18 atoms, 216 k-points, 8 steps) to 2.5 min (36 atoms, 60 k-points, 7 steps) on 16 vCPUs, summing to 6.3 min.", "r²SCAN+D4 single point with band energies (36 atoms, 288 k-points, bands at 147 k-points, spin-polarised): 3.2 min on 16 vCPUs (AMD EPYC).", "Together these used 7.9 vCPU-hours."]}}